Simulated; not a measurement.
{"formula": "Cu2(PO4)F", "space_group": "C2/c", "property": "relaxed structure and formation energy", "method": {"name": "r²SCAN", "program": "dft", "known_error": "On oxides and halides in our tests, it missed measured formation enthalpies by 0.07 eV per atom and volumes by 1% on average. Its competing phases and elements may have used one too. Put on one zero, their energies agreed within 0.13 meV per atom in nine of ten, but about one magnetic run in fifty ended in another state."}, "notes": ["A learned potential took the relaxation's first steps, and DFT finished it. No distortion of lower symmetry was looked for, except any that an order of spins or orbitals brings, so the crystal may be unstable against one.", "The hull is built from a list of measured and predicted phases of these elements, in the same method. Most of those were relaxed by a learned potential and then loosely by DFT, which in a few left the potential's cell as it was.", "In our tests the cohesive energies of 22 transition metals missed by 0.4 eV per atom on average, and a compound carries its elements' errors in proportion.", "A label such as Cu1 counts that element's sites, in the structure's order.", "The formation energy is relative to fcc Cu, black P (measured enthalpies usually start from red P or else from white P, which lies higher), O₂ molecules and F₂ molecules.", "Our list of phases has no other structure of this formula, so none was compared.", "Its gap is called direct or indirect in the zone of the magnetic cell, which is twice as large as the crystal's primitive cell and folds its bands.", "r²SCAN can choose the wrong magnetic order, or give one to a crystal that really has none."], "caution": "Some of these results are doubtful; see the notes after them.", "values": {"formation_energy_eV_per_atom": -1.705, "energy_above_hull_meV_per_atom": 0, "cohesive_energy_eV_per_atom": 4.63, "band_gap_eV": 1.16, "gap_is_direct": false, "least_direct_gap_eV": 1.18, "density_g_per_cm3": 4.65, "volume_Å3_per_atom": 10.77, "magnetic_order": "antiferromagnetic", "kind_of_order_is_decided_in_this_method": true, "net_moment_μB_per_formula_unit": 0.0, "dimensions_of_bonding": 3, "is_polar": false, "nearest_neighbours_Å": {"P–O": 1.53, "Cu–O": 1.9, "Cu–F": 1.94}, "neighbours": {"Cu1 and Cu2": "4 O (3 at 1.90 to 2.04 and 1 at 2.32 to 2.36 Å) and 2 F (1 at 1.94 to 1.96 and 1 at 2.44 to 2.49 Å)", "P": "4 O (2 at 1.53, 1 at 1.55 and 1 at 1.56 Å)", "O1 and O3": "1 P at 1.53 Å and 2 Cu (1 at 1.90 to 1.93 and 1 at 2.32 to 2.36 Å)", "O2 and O4": "1 P at 1.55 to 1.56 Å and 2 Cu at 1.96 to 2.04 Å", "F": "4 Cu (2 at 1.94 to 1.96 and 2 at 2.44 to 2.49 Å, the nearest two 152° apart)"}, "shortest_distances_of_other_pairs_Å": {"Cu–Cu": 3.21}, "lowest_mixture_of_other_formulas": [{"formula": "Cu3(PO4)2", "space_group": "P-1", "share_of_atoms": 0.812, "formation_energy_eV_per_atom": -1.667, "structure_is_from": "the Materials Project"}, {"formula": "CuF2", "space_group": "P2_1/c", "share_of_atoms": 0.188, "formation_energy_eV_per_atom": -1.833, "structure_is_from": "the Materials Project"}], "energy_above_that_mixture_meV_per_atom": -7}, "measured": ["Measured at an unlisted temperature: a = 12.737 Å, b = 6.182 Å, c = 9.962 Å and β = 119.15° (Rea and Kostiner, Acta Crystallographica B 32, 1944, 1976; COD 2106939). The relaxed volume is 0.6% larger. In the measured cell, the relaxed fractional coordinates put every atom within 0.04 Å of its measured place.", "Measured: volume 10.70 Å³/atom (diffraction)."], "structure": {"cell": {"a": 12.71, "b": 6.179, "c": 10.051, "beta": 119.2}, "sites": [["Cu", "8f", 0.0618, 0.2422, 0.0026], ["Cu", "8f", 0.1524, 0.3832, 0.3489], ["P", "8f", 0.1717, 0.1082, 0.8013], ["O", "8f", 0.0769, 0.0738, 0.6349], ["O", "8f", 0.137, 0.3046, 0.8679], ["O", "8f", 0.1824, 0.0853, 0.402], ["O", "8f", 0.2041, 0.3466, 0.1889], ["F", "8f", 0.0256, 0.3794, 0.4042]], "relaxed_in": "r²SCAN", "before_relaxation": {"source": "a measured one from the Crystallography Open Database", "space_group": "C2/c", "cell": {"a": 12.737, "b": 6.182, "c": 9.962, "beta": 119.15}, "sites": [["Cu", "8f", 0.0616, 0.2378, 0.0031], ["Cu", "8f", 0.1535, 0.384, 0.3519], ["P", "8f", 0.1723, 0.1073, 0.8024], ["O", "8f", 0.0775, 0.0684, 0.6361], ["O", "8f", 0.1362, 0.3039, 0.8671], ["O", "8f", 0.1844, 0.0845, 0.4052], ["O", "8f", 0.2049, 0.3467, 0.1895], ["F", "8f", 0.0226, 0.381, 0.4016]]}}, "notes_on_the_results": {"notes": ["Through its 4 O and 2 F, each Cu shares edges with 4 Cu, and corners with 2 Cu (Cu–F–Cu 108 to 152°) and 4 P. Through its 4 O, P shares corners with 8 Cu.", "The relaxed crystal is itself among the listed phases, one from the Materials Project, and the Materials Project or the COD lists a sample in its space group.", "Without a U, the gap in r²SCAN of a compound with moments on an open d shell can be several times too narrow."]}, "run_times": {"relaxation_and_ground_state": ["The learned potential PET-MAD, first guess at the structure, which DFT may not use (32 atoms): 11 s on 4 vCPUs (Intel Xeon).", "r²SCAN single point, 61 runs: from 9 s (32 atoms, 60 k-points, light settings) to 94 s (64 atoms, 72 k-points, spin-polarised) on 16 vCPUs (AMD EPYC), summing to 27 min.", "r²SCAN relaxation, 3 runs (spin-polarised): from 18 s (32 atoms, 30 k-points, 6 steps) to 62 s (64 atoms, 18 k-points, 6 steps) on 16 vCPUs (AMD EPYC), summing to 1.9 min.", "r²SCAN single point with band energies, 3 runs (64 atoms, 72 k-points, spin-polarised): from 1.9 min (bands at 15 k-points) to 3.6 min (bands at 82 k-points) on 16 vCPUs (AMD EPYC), summing to 8.5 min.", "Together these used 10 vCPU-hours."]}}